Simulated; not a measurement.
{"formula": "Y5ScN6", "space_group": "C2/m", "property": "vacancy", "of": {"defect": "Y vacancy", "site": ["Y", "2a", 0, 0, 0], "charge": 0}, "method": {"name": "r²SCAN supercell, relaxed in a fixed cell", "program": "dft", "known_error": "In 25 pure metals the vacancy's energy was 0.3 eV from the measured one on average and up to 1.1 eV off, and five vacancies other than O's in compounds with a gap were 0.2 to 1.1 eV too low; no alloy or metallic compound was checked, and of magnetic compounds only two oxides, whose O vacancies were 0.3 and 0.9 eV too high."}, "notes": ["It is in a supercell of 72 atoms that repeats every 10.3 Å.", "In the compound the chemical potential of Y is at most its element's, and wherever it is lower, the vacancy costs less by as much.", "Only the neutral defect was calculated, though in a crystal with a gap a charged one may cost less.", "An element's sites are numbered in the order in which the structure lists them."], "caution": "Some of these results are doubtful; see the notes after them.", "values": {"formation_energy_with_its_atom_put_in_its_element_eV": 8.42, "the_same_with_no_atom_moved_eV": 10.56, "element_as": "hcp Y (space group P6_3/mmc, ferromagnetic in r²SCAN, unlike the real metal; the moments lower that metal by about 40 meV per Y atom)", "change_of_net_moment_muB": null}, "structure": {"cell": {"a": 5.923, "b": 10.26, "c": 5.92, "beta": 109.47}, "sites": [["Y", "2a", 0, 0, 0], ["Y", "4g", 0, 0.335, 0], ["Y", "4h", 0, 0.1669, 0.5], ["Sc", "2d", 0, 0.5, 0.5], ["N", "4i", 0.2568, 0, 0.7452], ["N", "8j", 0.2443, 0.3375, 0.7455]], "relaxed_in": "r²SCAN", "starting_structure": "a calculated one from the Alexandria database"}, "ground_state": {"method": "r²SCAN", "program": "dft", "energy_above_hull_meV_per_atom": 35, "magnetic_order": "none"}, "notes_on_the_results": {"notes": ["Of the sites that DFT relaxed, the cheapest is Y1.", "Relaxing moves the nearest atoms: 6 N by 0.19 Å outwards on average.", "It has no moment in this cell, where both spins share an odd number of electrons equally, though a lone vacancy would have at least one unpaired. A state with 1.9 μB lies 0.05 eV lower in this cell. It was set aside, since it lies higher once each has its estimated correction for band filling. That estimate is rough for such a vacancy, so its moment is unsure. The crystal's gap in r²SCAN is 0.54 eV, and the vacancy leaves 3.0 holes in the valence band or near it. Electrons or holes crowd the band of so small a cell, and an estimate of that, 0.75 eV, has been taken off the energy. Even so, the vacancy's energy can lie 0.5 eV from a lone one's.", "Many real oxides, nitrides and halides trap a hole on one or two anions beside a cation's vacancy, and a functional without exact exchange tends to spread it. So such a vacancy's empty levels may lie much deeper in the gap, and nothing here shows that it is a shallow acceptor.", "A learned potential (PET-OMat) gave DFT its first guesses, and found no other low minimum by pushing the atoms around this vacancy. 20 further starting structures for DFT had a new bond between two of the vacancy's anions, or one anion moved into the empty site. Those gave no clearly lower form. Also relaxed: Y2 from its first guess, 0.02 eV higher (its largest move is N's 0.24 Å); Y3 from its first guess, 0.43 eV higher (its largest move is N's 0.17 Å); Y1 from a starting structure with an anion in the empty site, 1.24 eV higher (its largest move is N's 2.46 Å, its shortest new contact is N–N at 1.27 Å and its highest filled level lies about 0.5 eV above the valence band); Y2 from a starting structure with bonded anions, 1.33 eV higher; Y2 from a starting structure with bonded anions, 1.39 eV higher; Y2 from a starting structure with an anion in the empty site, 1.52 eV higher; Y1 from a starting structure with bonded anions, 1.54 eV higher; Y1 from a starting structure with bonded anions, 1.60 eV higher; Y2 from a starting structure with bonded anions, 1.67 eV higher; Y1 from a starting structure with bonded anions, 1.72 eV higher; Y3 from a starting structure with bonded anions, 1.75 eV higher; Y1 from a starting structure with bonded anions, 1.78 eV higher; and 6 more.", "The remaining notes are on the crystal's structure and ground state.", "At its size, the gap in r²SCAN is typically 20 to 40% too narrow, by our tests, and can be under half the real one."]}, "run_times": {"this_property": ["The learned potential PET-OMat, relaxations of a supercell with a vacancy (71 atoms, 3 defect positions): 87 s on 16 vCPUs (AMD EPYC).", "r²SCAN relaxation in a fixed cell, 47 runs (12 k-points): from 22 s (72 atoms, 5 steps) to 2.9 min (71 atoms, spin-polarised, 13 steps) on 16 vCPUs (AMD EPYC), summing to 75 min.", "r²SCAN single point, 55 runs (71 atoms): from 18 s (12 k-points) to 3.0 min (12 k-points, spin-polarised) on 16 vCPUs (AMD EPYC), summing to 50 min.", "r²SCAN single point, 2 runs (12 atoms): 10 s (72 k-points) and 28 s (288 k-points) on 4 vCPUs (Intel Xeon Platinum 8488C).", "Together these used 34 vCPU-hours.", "Its runs, timed or not, include those on the perfect crystal, but not any shared ones behind its element's energy."]}}